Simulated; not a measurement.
{"title": "On α-PdCl₂(110), one Pd atom takes 1 TMEDA", "sort": "ligand addition", "process": "A model of a step in thermal atomic layer etching. Materials and reagents are varied systematically, so this pair needn't be a known or workable etch.", "surface": "α-PdCl₂(110). The reacting atom is one of the top Pd atoms, chosen for its low coordination. It starts with 4 Cl as neighbours, of which no Cl is terminal.", "notation": "Each energy is that of its equation's right side less the left, so it's negative where energy is released. What isn't in square brackets is a gas. TMEDA is tetramethylethylenediamine.", "series": [{"series": "On chlorides, heavier halides and chlorinated surfaces, a metal atom takes 1 TMEDA", "what_changes": "the surface", "here": "α-PdCl₂(110)"}, {"series": "On α-PdCl₂(110), one Pd atom takes 1 of a neutral base", "what_changes": "the ligand", "here": "TMEDA"}], "method": {"slab": "The slab was cut from the crystal, at r²SCAN+rVV10's lattice, as a stoichiometric and nonpolar one whose ending the learned potential PET-MAD chose. Both its sides were relaxed in r²SCAN+rVV10 before its lowest atoms were held. For this record DFT relaxed all but the 20 held atoms of the slab's 72 (Pd₂₄Cl₄₈), in a periodic cell of 13.30 by 13.30 Å at 61° (1.55 nm²) that is 30 Å high.", "dft": "Plane-wave PAW DFT in our DFT code, with a cutoff of 570 eV (around which the plane waves fade out), a 2×2 mesh of k-points shifted from Γ by 0.5 and 0.5 of a step, Gaussian smearing of 0.02 eV and a dipole correction. Each gas is one molecule in a box, at the same cutoff. Structures were converged on r²SCAN+rVV10's own forces, to 0.03 eV/Å unless a doubt says otherwise, by our optimiser, in which a learned potential only chooses the next point. Each energy is then a single point with a search for lower electronic states, magnetic ones included. The values in HSE06-D3(BJ), rev-vdW-DF2 and RPBE are such single points on r²SCAN+rVV10's structures, and not those methods' own minima or saddles. RPBE has no dispersion term, so can put a state that dispersion binds, as it does a large adsorbed molecule, far too high.", "search": "Each changed surface was searched with the potential PET-MAD-S 1.6, learned from r²SCAN without spin, with D3(BJ) added, in 144 to 624 relaxations from random starts, short hot dynamics, ligands placed anew and hops of anions. Only forms in which every ligand is whole and bonded to the reacting atom, and no other metal atom has moved by over 1.6 Å, were counted. Those counts include a deeper search, from new starts and with more moves of anions, for the surface without its Pd atom and 2 Cl. The vacancy was also searched without the limit on moves. Molecules' shapes and spins were searched with the learned potential OrbMol-v2. DFT relaxed the lowest one or few of each, and its own lowest is given. A lower form may exist.", "crystal": "The bulk crystal is PdCl₂ in the space group Pnnm, relaxed in r²SCAN+rVV10, with a 6×2×6 mesh of k-points."}, "known_errors": ["This sort of step hasn't been checked against measurements on surfaces.", "A search with twice the effort and another seed led DFT to a form of one of the changed surfaces over 0.1 eV lower in 11 of 46 repeated cases (by up to 1.33 eV). Those repeats were made without any deeper search. On halides, slabs with 1.5 to 2.1 times the atoms changed 12 cases' energies by 0.076 eV on average (2.1% of their mean size), and by at most 0.22. VASP, on the same structures and where it found the same total moments, changed 26 cases' energies by 0.035 eV on average (1.3% of their mean size), and by at most 0.18. A finer k-mesh changed 24 cases' energies by 0.007 eV on average (0.2% of their mean size), and by at most 0.08.", "With two or more ligands on the atom, one search alone can miss a far lower form. ", "Molecules and crystals passed our check of the changes between like cases, against measured or tabulated enthalpies, which include the vibrations that these energies lack. r²SCAN+rVV10's mean errors, with their shares of the enthalpies' mean size, were 0.17 eV (5%) for 19 sublimations of halides, 0.10 eV (9%) for 13 gaseous dimers and adducts, 0.31 eV (33%) for 9 gas reactions that each exchange two to four F for Cl (half of it from InF₃ alone) and 0.33 eV (35%) for 4 reactions that form gaseous acetylacetonates. In the first two groups its values mostly lie above the enthalpies. On r²SCAN+rVV10's structures the four shares were 4, 8, 50 and 52% in HSE06-D3(BJ); 11, 10, 39 and 46% in rev-vdW-DF2; 43, 42, 41 and 53% in RPBE; 4, 5, 35 and 24% in ωB97M-V.", "Energies are electronic ones, extrapolated to no smearing, with no zero-point, thermal or entropy terms and no spin–orbit coupling. They hold for this slab and coverage, and the slab's size wasn't varied for this case.", "These are differences between minima. No barrier was calculated, nor any decomposition of the ligands, and each gas is the one written molecule, though some would condense or form larger ones."], "values": [{"quantity": "energy to take up the last ligand", "definition": "[the starting surface] + TMEDA → [the surface with 1 TMEDA on its Pd atom]", "eV": {"r²SCAN+rVV10": -1.53, "HSE06-D3(BJ)": -1.29, "rev-vdW-DF2": -1.44, "RPBE": -0.33}, "agreement": "The 3 methods with dispersion agree on the sign, and span 0.24 eV, or 16% of r²SCAN+rVV10's value. RPBE, without dispersion, has the same sign as r²SCAN+rVV10."}, {"quantity": "energy for the atom to leave with its ligands", "definition": "[the surface with 1 TMEDA on its Pd atom] → [the surface without its Pd atom and 2 Cl] + PdCl₂(TMEDA)", "eV": {"r²SCAN+rVV10": 3.36, "HSE06-D3(BJ)": 3.61, "rev-vdW-DF2": 2.86, "RPBE": 0.42}, "agreement": "The 3 methods with dispersion agree on the sign, and span 0.75 eV, or 22% of r²SCAN+rVV10's value. RPBE, without dispersion, has the same sign as r²SCAN+rVV10."}, {"quantity": "energy for the atom to leave as its plain halide", "definition": "[the starting surface] → [the surface without its Pd atom and 2 Cl] + PdCl₂", "eV": {"r²SCAN+rVV10": 5.25, "HSE06-D3(BJ)": 5.58, "rev-vdW-DF2": 4.62, "RPBE": 2.37}, "agreement": "The 3 methods with dispersion agree on the sign, and span 0.96 eV, or 18% of r²SCAN+rVV10's value. RPBE, without dispersion, has the same sign as r²SCAN+rVV10."}, {"quantity": "energy of the whole removal from this site", "definition": "[the starting surface] + TMEDA → [the surface without its Pd atom and 2 Cl] + PdCl₂(TMEDA)", "eV": {"r²SCAN+rVV10": 1.83, "HSE06-D3(BJ)": 2.31, "rev-vdW-DF2": 1.43, "RPBE": 0.1}, "agreement": "The 3 methods with dispersion agree on the sign, and span 0.88 eV, or 48% of r²SCAN+rVV10's value. RPBE, without dispersion, has the same sign as r²SCAN+rVV10."}, {"quantity": "energy of the vacancy's healing", "definition": "[the surface without its Pd atom and 2 Cl] → [the surface without its Pd atom and 2 Cl, with its other metal atoms free to change sites]", "eV": {"r²SCAN+rVV10": -1.26, "HSE06-D3(BJ)": -1.17, "rev-vdW-DF2": -1.23, "RPBE": -1.37}, "agreement": "The 3 methods with dispersion agree on the sign, and span 0.09 eV, or 7% of r²SCAN+rVV10's value. RPBE, without dispersion, has the same sign as r²SCAN+rVV10."}, {"quantity": "energy of the whole removal from the bulk crystal", "definition": "[one Pd atom's share of the bulk crystal] + TMEDA → PdCl₂(TMEDA)", "eV": {"r²SCAN+rVV10": -0.47, "HSE06-D3(BJ)": -0.23, "rev-vdW-DF2": -0.5, "RPBE": -0.8}, "agreement": "The 3 methods with dispersion agree on the sign, and span 0.27 eV, or 57% of r²SCAN+rVV10's value. RPBE, without dispersion, has the same sign as r²SCAN+rVV10."}], "notes": ["For PdCl₂, a form whose total moment is 2 μB smaller lies only 0.21 eV higher in r²SCAN+rVV10. The other methods didn't calculate it.", "The energies of leaving and removal are to the vacancy at the atom's own site. Adding the energy of healing gives them once its neighbours have moved."], "states": {"about": "All of these are r²SCAN+rVV10's, unless a key names another method. An atom's number is its place in the cell, and a bonded neighbour is any atom within about 1.3 times the sum of the covalent radii. Atoms' moments are Hirshfeld's. A slab's gap and edges are those of the whole thin slab at its k-points, surface states and underside included, so they aren't the material's own. Those points omit Γ, so they can overstate even the slab's gap, and serve only to compare states. Where a molecule has no bound empty level, its LUMO is a state of its box. The dipole is the whole cell's, and is positive where its positive end is on top. Numbers differ from state to state. Positions are those of the reacting atom, its ligands and their bonded neighbours, or of the atoms around a vacancy, with the vacuum along +z.", "each": [{"state": "the starting surface", "formula": "Pd₂₄Cl₄₈", "bonded_neighbours_Å": {"Pd15": "Cl58 2.31, Cl59 2.31, Cl60 2.31, Cl69 2.31"}, "bonds_that_tie_it_to_the_surface_Å": {"Pd15": [2.31, 2.31, 2.31, 2.31]}, "bader_charges_e": {"Pd15": 0.69}, "gap_eV": {"r²SCAN+rVV10": 1.17, "HSE06-D3(BJ)": 2.55}, "band_edges_from_the_vacuum_eV": {"r²SCAN+rVV10": {"highest_filled": -6.67, "lowest_empty": -5.5}, "HSE06-D3(BJ)": {"highest_filled": -7.51, "lowest_empty": -4.96}}, "dipole_e_Å": 0.0, "positions_Å": "Pd15 13.48 4.01 14.07; Cl58 12.97 1.76 14.23; Cl59 11.26 4.66 14.22; Cl60 13.98 6.27 14.00; Cl69 15.70 3.36 14.00"}, {"state": "the surface with 1 TMEDA on its Pd atom", "formula": "Pd₂₄C₆H₁₆N₂Cl₄₈", "other_starts_relaxed_by_dft_lie_higher_by_eV": [0.06, 0.08, 0.21], "bonded_neighbours_Å": {"Pd15": "N73 2.10, N78 2.10, Cl60 2.34, Cl58 2.36"}, "bonds_that_tie_it_to_the_surface_Å": {"Pd15": [2.34, 2.36]}, "ligands'_bonds_to_metal_atoms_Å": ["TMEDA: N73–Pd15 2.10, N78–Pd15 2.10"], "rise_from_its_starting_place_Å": 1.52, "bader_charges_e": {"Pd15": 0.73, "N73": -0.98, "N78": -0.98, "sum over the ligands": 0.52}, "gap_eV": {"r²SCAN+rVV10": 0.85, "HSE06-D3(BJ)": 2.16}, "band_edges_from_the_vacuum_eV": {"r²SCAN+rVV10": {"highest_filled": -4.52, "lowest_empty": -3.67}, "HSE06-D3(BJ)": {"highest_filled": -5.29, "lowest_empty": -3.14}}, "dipole_e_Å": 1.65, "positions_Å": "Pd15 13.70 4.12 15.59; Cl58 13.45 2.22 14.20; Cl60 13.68 5.66 13.83; N73 14.22 5.65 16.93; C74 13.13 6.63 17.14; C75 15.44 6.36 16.49; C76 14.51 4.91 18.18; C77 13.45 3.87 18.42; N78 13.44 2.90 17.29; C79 14.50 1.89 17.46; C80 12.12 2.23 17.23; H81 12.97 7.18 16.21; H82 12.20 6.13 17.39; H83 13.42 7.33 17.93; H84 16.21 5.63 16.23; H85 15.79 7.02 17.29; H86 15.21 6.95 15.61; H87 14.57 5.61 19.02; H88 15.49 4.45 18.06; H89 13.62 3.33 19.36; H90 12.47 4.33 18.47; H91 14.46 1.19 16.63; H92 15.48 2.36 17.45; H93 14.35 1.36 18.40; H94 12.14 1.49 16.43; H95 11.92 1.74 18.19; H96 11.35 2.97 17.00"}, {"state": "TMEDA", "formula": "C₆H₁₆N₂", "bader_charges_e": {"N6": -1.03}}, {"state": "the surface without its Pd atom and 2 Cl", "formula": "Pd₂₃Cl₄₆", "other_starts_relaxed_by_dft_lie_higher_by_eV": [0.06, 0.14, 0.23, 0.41], "bonded_neighbours_Å": {"Cl57": "Pd16 2.24", "Cl66": "Pd21 2.24", "Pd16": "Cl57 2.24, Cl60 2.31, Cl59 2.38, Cl41 2.42", "Pd21": "Cl66 2.24, Cl65 2.31, Cl62 2.38, Cl40 2.42"}, "gap_eV": {"r²SCAN+rVV10": 0.56, "HSE06-D3(BJ)": 1.68}, "dipole_e_Å": -0.51, "positions_Å": "Pd16 12.09 7.14 13.87; Pd21 15.55 1.28 13.87; Cl57 14.22 6.67 14.40; Cl66 16.16 3.37 14.40"}, {"state": "PdCl₂(TMEDA)", "formula": "PdC₆H₁₆N₂Cl₂", "other_starts_relaxed_by_dft_lie_higher_by_eV": [1.09], "bonded_neighbours_Å": {"Pd1": "N4 2.11, N9 2.11, Cl2 2.27, Cl3 2.28"}, "bader_charges_e": {"Pd1": 0.66, "Cl2": -0.54, "Cl3": -0.55, "N4": -0.98, "N9": -0.98}, "homo_lumo_gap_eV": {"r²SCAN+rVV10": 2.71, "HSE06-D3(BJ)": 4.04}, "positions_Å": "Pd1 9.07 9.41 7.82; Cl2 7.15 10.61 7.70; Cl3 10.19 10.89 6.50; N4 8.13 7.93 8.99; C5 7.88 8.48 10.34; C6 6.85 7.47 8.42; C7 9.09 6.80 9.02; C8 10.50 7.30 9.16; N9 10.82 8.26 8.07; C10 11.11 7.56 6.80; C11 12.00 9.05 8.46; H12 7.42 7.71 10.97; H13 8.82 8.81 10.78; H14 7.22 9.33 10.24; H15 7.01 7.12 7.40; H16 6.15 8.30 8.40; H17 6.44 6.65 9.04; H18 8.96 6.25 8.09; H19 8.84 6.11 9.84; H20 11.21 6.46 9.15; H21 10.63 7.83 10.10; H22 11.28 8.32 6.04; H23 12.00 6.93 6.91; H24 10.26 6.95 6.50; H25 12.86 8.39 8.64; H26 12.23 9.76 7.66; H27 11.77 9.62 9.36"}, {"state": "PdCl₂", "formula": "PdCl₂", "other_starts_relaxed_by_dft_lie_higher_by_eV": [0.21], "bonded_neighbours_Å": {"Pd1": "Cl2 2.18, Cl3 2.18"}, "bader_charges_e": {"Pd1": 0.68, "Cl3": -0.34}, "moments_muB": {"molecule": 2.0, "Pd1": 1.11, "Cl2": 0.44, "Cl3": 0.44}}, {"state": "the surface without its Pd atom and 2 Cl, with its other metal atoms free to change sites", "formula": "Pd₂₃Cl₄₆", "other_starts_relaxed_by_dft_lie_higher_by_eV": [0.2], "bonded_neighbours_Å": {"Pd7": "Cl54 2.34, Cl42 2.34, Cl66 2.35, Cl57 2.35", "Cl66": "Pd21 2.31, Pd7 2.35", "Cl57": "Pd16 2.31, Pd7 2.35", "Pd21": "Cl66 2.31, Cl40 2.32, Cl62 2.32, Cl65 2.35", "Pd16": "Cl57 2.31, Cl41 2.32, Cl59 2.32, Cl60 2.35"}, "gap_eV": {"r²SCAN+rVV10": 1.15, "HSE06-D3(BJ)": 2.52}, "dipole_e_Å": -0.06}]}, "run_times": ["r²SCAN+rVV10 relaxation in our DFT code, with the learned potential PET-MAD choosing the steps, 12 runs (69 to 96 atoms): 73 to 401 s each on 16 vCPUs (AMD EPYC).", "r²SCAN+rVV10 single point in our DFT code, with a search for lower electronic states, 12 runs (69 to 96 atoms): 281 to 468 s each on 16 vCPUs (AMD EPYC).", "search for low forms with the learned potential PET-MAD and D3(BJ), 5 runs (69 to 96 atoms): 914 to 2,567 s each on 16 vCPUs (AMD EPYC, Intel Xeon).", "search for low forms with the learned potential PET-MAD and D3(BJ) (72 atoms): 935 s on 32 vCPUs (AMD EPYC).", "rev-vdW-DF2 single point in our DFT code, with a search for lower electronic states, 4 runs (69 to 96 atoms): 170 to 235 s each on 16 vCPUs (AMD EPYC).", "RPBE single point in our DFT code, with a search for lower electronic states, 4 runs (69 to 96 atoms): 154 to 254 s each on 16 vCPUs (AMD EPYC).", "HSE06-D3(BJ) single point in our DFT code, with a search for lower electronic states, 3 runs (69 to 96 atoms): 30 to 41 s each on one H200.", "search for a molecule's low forms with the learned potential OrbMol-v2, 3 runs (3 to 27 atoms): 14 to 144 s each on 8 vCPUs (AMD EPYC, Intel Xeon).", "r²SCAN+rVV10 relaxation of a molecule in our DFT code, with the learned potential OrbMol-v2 choosing the steps, 5 runs (3 to 27 atoms): 16 to 128 s each on 16 vCPUs (AMD EPYC).", "r²SCAN+rVV10 single point of a molecule in our DFT code, with a search for lower electronic states, 3 runs (3 to 24 atoms): 62 to 174 s each on 8 vCPUs (AMD EPYC).", "rev-vdW-DF2 single point of a molecule in our DFT code, with a search for lower electronic states, 2 runs (3 to 24 atoms): 32 to 48 s each on 8 vCPUs (AMD EPYC).", "RPBE single point of a molecule in our DFT code, with a search for lower electronic states, 2 runs (3 to 24 atoms): 18 to 41 s each on 8 vCPUs (AMD EPYC).", "HSE06-D3(BJ) single point of a molecule in our DFT code, with a search for lower electronic states, 3 runs (3 to 27 atoms): 12 to 18 s each on one H200.", "ωB97M-V single point of a molecule in our DFT code, with a search for lower electronic states, 3 runs (3 to 27 atoms): 22 to 37 s each on one H200.", "HSE06-D3(BJ) single point in our DFT code, with a search for lower electronic states (69 atoms): 82 s on one H100.", "r²SCAN+rVV10 single point of a molecule in our DFT code, with a search for lower electronic states, 2 runs (27 atoms): 47 to 92 s each on 16 vCPUs (AMD EPYC).", "rev-vdW-DF2 single point of a molecule in our DFT code, with a search for lower electronic states (27 atoms): 26 s on 16 vCPUs (AMD EPYC).", "RPBE single point of a molecule in our DFT code, with a search for lower electronic states (27 atoms): 16 s on 16 vCPUs (AMD EPYC).", "r²SCAN+rVV10 single point of the bulk crystal in our DFT code, with a search for lower electronic states (6 atoms): 10 s on 16 vCPUs (AMD EPYC).", "rev-vdW-DF2 single point of the bulk crystal in our DFT code, with a search for lower electronic states (6 atoms): 7 s on 16 vCPUs (AMD EPYC).", "RPBE single point of the bulk crystal in our DFT code, with a search for lower electronic states (6 atoms): 5 s on 16 vCPUs (AMD EPYC).", "HSE06-D3(BJ) single point of the bulk crystal in our DFT code, with a search for lower electronic states (6 atoms): 12 s on one H200."]}